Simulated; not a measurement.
{"formula": "C6H4CrErNO6", "space_group": "P2_12_12_1", "property": "band gap", "method": {"name": "HSE06, without phonons or spin–orbit coupling", "program": "our DFT code", "known_error": "We have no test on chromates, and in our tests on 35 oxides of other early transition metals with wide gaps, HSE06 lay 1.0 eV above the measured edge of absorption on average."}, "notes": ["The chromate ion also absorbs light below this gap, by an excitation within the ion, so the gap is no edge of absorption.", "Real 4f levels can lie within the gap, and absorb light below it.", "Coordinates of k are in the reciprocal axes of the conventional cell.", "The remaining notes are on the crystal's structure and ground state.", "Er is calculated as trivalent, with its 4f electrons held in the core, so their moment and levels are left out. Its PAW file is pslibrary's, regenerated with an added f projector that was set by agreement with VASP."], "values": {"band_gap_eV": 3.59, "gap_type": "indirect", "valence_top_at": "Γ", "conduction_bottom_at": "zone-boundary point k = (0.5, 0, 0.5)", "least_direct_gap_eV": 3.68, "least_direct_gap_at": "Γ"}, "structure": {"cell": {"a": 6.54, "b": 6.908, "c": 18.844}, "sites": [["N", "4a", 0.2334, 0.0408, 0.3941], ["H", "4a", 0.0317, 0.6991, 0.1172], ["H", "4a", 0.0148, 0.1307, 0.9145], ["H", "4a", 0.1213, 0.6859, 0.9885], ["H", "4a", 0.0865, 0.162, 0.0445], ["Er", "4a", 0.1171, 0.8577, 0.7759], ["Cr", "4a", 0.1703, 0.6208, 0.2798], ["C", "4a", 0.0135, 0.1135, 0.4916], ["C", "4a", 0.0629, 0.121, 0.4203], ["C", "4a", 0.1068, 0.0353, 0.6161], ["C", "4a", 0.1433, 0.0161, 0.5379], ["C", "4a", 0.1491, 0.0639, 0.938], ["C", "4a", 0.1895, 0.0827, 0.0101], ["O", "4a", 0.0379, 0.1974, 0.6356], ["O", "4a", 0.0429, 0.1543, 0.2636], ["O", "4a", 0.1282, 0.5579, 0.3592], ["O", "4a", 0.1466, 0.8952, 0.6561], ["O", "4a", 0.1781, 0.5439, 0.7396], ["O", "4a", 0.1838, 0.1841, 0.7759]], "relaxed_in": "r²SCAN+rVV10", "starting_structure": "a measured one from the Crystallography Open Database"}, "ground_state": {"method": "r²SCAN+rVV10", "program": "our DFT code", "energy_above_hull_meV_per_atom": 270, "band_gap_eV": 2.75, "magnetic_order_without_4f_moments": "none"}, "run_times": {"this_property": ["Our DFT code, HSE06 single point with band energies (76 atoms, 12 k-points, bands at 8 k-points): 16 min on 32 vCPUs (AMD EPYC)."]}}